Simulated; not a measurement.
{"formula": "MgNi2O3(O2)", "space_group": "Cmcm", "property": "surface energy and work function", "of": {"face": "(0 1 0)", "termination": "MgO2, with O at 0.55 Å beneath it as cut"}, "method": {"name": "r²SCAN on a slab", "program": "dft", "known_error": "In our r²SCAN tests on four faces of Fe and Ni, work functions were 0.25 to 1.0 eV too low, and Fe's mean surface energy matched measurement; other magnets' are untested."}, "notes": ["The slab was started in the crystal's magnetic order, and no other was tried at the face.", "The surface stress is rough: in our test on one face of a metal, it went from 0.8 to 1.9 N/m with the mesh and the thickness.", "The moments are sizes, for each element's outermost atoms, however deep those lie. Each is within a sphere whose radius is about 0.4 of its atom's shortest bond, so a change in that bond at the face changes the value by that alone.", "The cut breaks 10.3 Mg–O (2.09 Å) bonds per nm², for the two new faces together.", "The slab's atoms weren't shaken in DFT, so any distortion that orders the orbitals at the face may have been missed. In our tests with a U on six faces whose ions have a choice of orbitals, shaking lowered two surface energies, by 12 and 23%.", "The slab is bare and stoichiometric. A learned potential (PET-OMat) chose its cut and starting positions, from which r²SCAN relaxed it. A reconstruction may have been missed, and no other thickness was tried.", "The remaining notes are on the crystal's structure and ground state.", "r²SCAN can give a metal moments that are too large, or that the real one lacks, and can choose the wrong order."], "caution": "Some of these results are doubtful; see the notes after them.", "structure": {"cell": {"a": 3.752, "b": 10.539, "c": 10.321}, "sites": [["Mg", "4c", 0, 0.0931, 0.25], ["Ni", "8f", 0, 0.2575, 0.598], ["O", "4c", 0, 0.6457, 0.25], ["O", "8f", 0, 0.0941, 0.6831], ["O", "8f", 0, 0.2047, 0.0779]], "relaxed_in": "r²SCAN", "starting_structure": "a calculated one from the Alexandria database", "slab": {"atoms": 32, "thickness_A": 10.5, "surface_cell": {"a": 3.75, "b": 10.32, "gamma": 90.0}}}, "values": {"surface_energy_J_per_m2": 0.42, "work_function_eV": 4.76, "tensile_surface_stress_averaged_over_directions_N_per_m": -1.1, "outer_atoms_move_out_from_slab_middle_A": {"Mg": -0.34, "O": -0.02}, "moment_within_spheres_of_topmost_atoms_μB": {"O": 0.44, "Ni": 1.3}, "their_moment_within_spheres_in_the_crystal_μB": {"O": 0.31, "Ni": 1.16}}, "ground_state": {"method": "r²SCAN", "program": "dft", "energy_above_hull_meV_per_atom": 232, "magnetic_order": "antiferromagnetic", "kind_of_order_is_decided_in_this_method": false}, "notes_on_the_results": {"notes": ["In r²SCAN+U (U = 2.4 eV on Ni) the crystal is a metal. Here it's relaxed and cut without the U, which our slabs keep only for closed shells, or for magnets with a clear gap. The slab's d or f electrons may still have settled in other orbitals than the crystal's, which isn't checked directly.", "Another cut of this face, which the learned potential puts about as low or lower, wasn't calculated to the end or failed a check.", "The remaining notes are on the crystal's structure and ground state.", "Another structure of this formula, one from the Materials Project in space group P2_1/m, lies 48 meV per atom below the crystal.", "The magnetic order is undecided, since the lowest states are too close to rank with confidence.", "The crystal's O₂ or O₃ groups have unpaired electrons, which r²SCAN spreads into a band. The superoxides of K, Rb and Cs are really insulators (Kováčik et al., 2012, arXiv:1206.1423), and this crystal may well be one too."]}, "run_times": {"this_property": ["The learned potential PET-OMat, first guess at the structure, which DFT may not use (32 atoms): 12 s on 4 vCPUs (Intel Xeon).", "The learned potential PET-OMat, screening and relaxations of candidate slabs, 4 runs: from 1.9 min (at most 96 atoms, 1 face) to 6.1 min (at most 147 atoms, 5 faces) on 16 vCPUs (AMD EPYC), summing to 16 min.", "r²SCAN relaxation in a fixed cell, 4 runs (spin-polarised, cell with vacuum): from 43 s (32 atoms, 40 k-points, 5 steps) to 15 min (96 atoms, 20 k-points, 11 steps) on 16 vCPUs (AMD EPYC), summing to 18 min.", "r²SCAN single point, 7 runs (spin-polarised): from 44 s (32 atoms, 630 k-points) to 7.0 min (96 atoms, 45 k-points, cell with vacuum) on 16 vCPUs, summing to 14 min.", "Together these used 13 vCPU-hours.", "These runs were for 4 cuts of its faces together."]}}